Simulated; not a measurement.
{"formula": "Fe5Si", "space_group": "P-3m1", "property": "pair of antisites", "of": {"defect": "Fe and Si on each other's sites", "charge": 0}, "method": {"name": "r²SCAN supercell, relaxed in a fixed cell", "program": "dft", "known_error": "It wasn't checked against measurement; in our tests larger cells changed it by up to 0.52 eV, and may change it by more where the two atoms aren't neighbours or leave their sites."}, "notes": ["Two nearby atoms of unlike elements, from among Fe and Si, were exchanged in a ferromagnetic supercell of 72 atoms that repeats every 9.4 Å, and all atoms were relaxed in the fixed cell.", "An element's sites are numbered in the order in which the structure lists them.", "The remaining notes are on the crystal's structure and ground state.", "r²SCAN puts the magnetic metals Cr, Fe and Co too low in energy beside many of their compounds, so one that has been made can seem unstable, most of all where that element is among its competing phases.", "r²SCAN can give a metal moments that are too large, or that the real one lacks, and can choose the wrong order."], "values": {"energy_to_exchange_two_nearby_atoms_eV": 0.04}, "structure": {"cell": {"a": 4.006, "c": 4.949}, "sites": [["Fe", "1a", 0, 0, 0], ["Fe", "2d", "1/3", "2/3", 0.1762], ["Fe", "2d", "1/3", "2/3", 0.6751], ["Si", "1b", 0, 0, 0.5]], "relaxed_in": "r²SCAN", "starting_structure": "a calculated one from the Alexandria database"}, "ground_state": {"method": "r²SCAN", "program": "dft", "energy_above_hull_meV_per_atom": 1, "magnetic_order": "ferromagnetic"}, "notes_on_the_results": {"notes": ["The cheapest pair is Fe1–Si (2.47 Å), whose exchange takes 0.04 eV.", "The mean distance to the atoms that were nearest to each site goes from 2.47 to 2.49 Å with Si on Fe1's site (7 Fe and 1 Si, which end at 2.40 to 2.64 Å) and from 2.47 to 2.45 Å with Fe on Si's site (1 Si and 7 Fe).", "The exchanged atoms' moments: Fe +2.7 μB, against +2.7 on its own site. Each is counted in a sphere whose size follows the atom's shortest bond, so part of a change can come from that.", "A learned potential (PET-OMat) gave DFT its first guesses, and found no other low minimum by pushing the atoms around this pair, leaving aside any in which it goes back. Also relaxed: Fe2–Si (2.81 Å), 0.40 eV higher; Fe3–Si (2.47 Å), 0.47 eV higher. That comparison is only on the relaxation's coarser k-points."]}, "run_times": {"this_property": ["The learned potential PET-OMat, relaxations of a supercell with an antisite pair (72 atoms, 3 defect positions): 27 s on 16 vCPUs (AMD EPYC).", "r²SCAN relaxation in a fixed cell, 4 runs (72 atoms, 3×3×3 k-mesh, spin-polarised): from 66 s to 11 min (both of those: 4 steps) on 16 vCPUs, summing to 19 min.", "r²SCAN single point, 4 runs (72 atoms, spin-polarised): from 62 s (3×3×3 k-mesh) to 5.1 min (196 k-points) on 16 vCPUs (AMD EPYC), summing to 14 min.", "r²SCAN single point, 2 runs (6 atoms, spin-polarised): 16 s (324 k-points) and 41 s (2,352 k-points) on 4 vCPUs.", "Together these used 9.1 vCPU-hours.", "Its runs, timed or not, include those on the perfect crystal."]}}